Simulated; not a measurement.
{"formula": "Y4C5", "space_group": "Pbam", "property": "dilute substitutional solute", "of": {"solute": "Fe"}, "method": {"name": "r²SCAN supercell, relaxed in a fixed cell and corrected for its strain", "program": "dft", "known_error": "In pure non-magnetic metals, plain r²SCAN missed 22 measured heats of solution by 0.13 eV on average and up to 0.5, 32 changes of volume by 0.6 Å³ and up to 3.8, with transition metals' the worst, and 18 bindings with a vacancy by 0.07 eV and up to 0.2, and all three heats at saturation were 0.3 to 0.7 eV too high; no compound was checked."}, "notes": ["One atom of Fe took the place of one of C or Y in a supercell of 72 atoms that repeats every 9.9 Å, and the atoms were relaxed in the fixed cell. Each of five unlike sites was calculated.", "An element's sites are numbered in the order in which the structure lists them."], "values": {"replaces": "C", "site": ["C", "4h", 0.0992, 0.656, 0.5], "heat_of_solution_from_its_element_eV": 2.47, "chemical_potential_of_the_replaced_atom_for_that_heat_from_its_element_eV": -0.58, "heat_of_solution_at_saturation_eV": 2.51, "change_of_volume_Å3_per_solute_atom": 7.2, "solute_moment_μB": 1.3}, "structure": {"cell": {"a": 6.592, "b": 11.963, "c": 3.673}, "sites": [["Y", "4g", 0.1067, 0.1957, 0], ["Y", "4h", 0.2434, 0.9574, 0.5], ["C", "2a", 0, 0, 0], ["C", "4h", 0.0992, 0.656, 0.5], ["C", "4h", 0.1387, 0.7645, 0.5]], "relaxed_in": "r²SCAN", "starting_structure": "a calculated one from the Materials Project"}, "ground_state": {"method": "r²SCAN", "program": "dft", "energy_above_hull_meV_per_atom": 0, "magnetic_order": "none"}, "notes_on_the_results": {"notes": ["Its heat of solution on C2 is 2.47 eV, counted from ferromagnetic bcc Fe (space group Im-3m). That is for the growth of the host that favours the solute most, with a chemical potential, counted from the element at 0 K, of −0.58 eV for C, in equilibrium with solid Y₃C₄ from the Materials Project and solid Y₂C from the Materials Project. The heat would be 2.50 eV on Y2, 3.13 eV on Y1, 3.22 eV on C3 and 3.23 eV on C1, in the growth that favours each. At saturation the heat on C2 is 2.51 eV, with chemical potentials, counted from the elements at 0 K, of −0.04 eV for Fe and −0.58 eV for C, in equilibrium with solid Y₃C₄ from the Materials Project, solid Y₂C from the Materials Project and solid Y₁₂Fe₅C₁₅ from Alexandria. That heat depends on how stable solid Y₁₂Fe₅C₁₅ really is, for which only a predicted structure was used. The higher the heat at saturation, the less dissolves. r²SCAN puts the magnetic metal Fe too low in energy beside many of its compounds, so a heat that is counted from it may be some tenths of an eV too high, above all where the solute loses its moment.", "With the Fe on C2, relaxing moves the nearest atom, C, by 0.01 Å inwards. The Fe ends 0.96 Å off the site, and as nearest neighbours has 2 C at 1.73 to 1.88 Å. By the cell's stress and the host's bulk modulus, each atom of Fe would swell the crystal by 7.2 Å³, or 45% of a mean atom's volume. For the fixed cell's strain, 0.01 eV has been taken off its energy there. The solute is set against the supercell relaxed without it, which lies 0.15 eV under the undistorted crystal. The Fe has a moment of 1.34 μB. A real solute's may fluctuate or be screened, which this calculation can't show, and its size and heat depend on it. The cell has a net moment of 1.71 μB, along the solute's.", "On Y2 the Fe would change the volume by −4.8 Å³, ends 0.77 Å off the site, has a moment of 2.32 μB, and has 3 C at 1.90 to 2.05 Å. On Y1 it would change the volume by −6.9 Å³, has a moment of 2.93 μB, and has 9 C at 1.97 to 3.22 Å and 2 Y at 3.03 Å. On C3 it would change the volume by +10.2 Å³, ends 0.52 Å off the site, has a moment of 0.57 μB, and has 2 C at 1.71 to 1.85 Å. On C1 it would change the volume by +7.0 Å³, has a moment of 2.23 μB, and has 6 Y at 2.67 to 2.73 Å.", "No site between the atoms was calculated. Each cell was relaxed again after the Fe had been pushed 0.3 Å off its place, so that no symmetry could hold it. That gained no more than 0.02 eV. A lower form may still have been missed. Zero-point motion and the entropy of vibrations are left out."]}, "run_times": {"this_property": ["Choice of a supercell: 2 s on 16 vCPUs (AMD EPYC).", "r²SCAN single point, 18 runs: from 12 s (18 atoms, 512 k-points) to 12 min (72 atoms, 128 k-points, spin-polarised) on 16 vCPUs (AMD EPYC), summing to 57 min.", "r²SCAN relaxation in a fixed cell, 20 runs (72 atoms, 16 k-points): from 34 s (6 steps) to 4.4 min (spin-polarised, 10 steps) on 16 vCPUs (AMD EPYC), summing to 45 min.", "Together these used 27 vCPU-hours.", "Its runs, timed or not, include those on the perfect crystal, but not any shared ones behind its elements' energies and its competing phases."]}}